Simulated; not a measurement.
{"formula": "ZnAl2O4", "space_group": "Fd-3m", "property": "the optical frequencies, with the atoms that move in each", "method": {"name": "lattice dynamics at Γ, starting from the crystal as relaxed in rVV10", "program": "VASP 6.6.1", "run_in": "rVV10", "as_run": ["VASP calculated the vibrations at Γ from displacements in rVV10, for the relaxed crystal."], "in_general": "The harmonic frequencies at the zone centre of the primitive cell are calculated in the ground state's own method and magnetic order, for a metal or an insulator. They leave out the longitudinal shift, anharmonicity and the rest of the zone, so they can't show that a crystal is stable. Against 15 or more crystals' measurements, r²SCAN's and HSE06's highest frequency was typically 2 or 3% off, more if soft. Our DFT code gives the force constants, or VASP the forces on displaced atoms, from which our own scripts take them. The scripts impose the crystal's symmetry and the acoustic sum rule, and find the modes."}, "notes": ["VASP calculated the vibrations at Γ from displacements in rVV10, for the relaxed crystal."], "values": {"lowest_optical_vibration_at_Γ_in_cm⁻¹": 186, "highest_vibration_at_Γ_without_the_longitudinal_shift_in_cm⁻¹": 740}, "structure": {"origin_choice": 2, "cell": {"a": 8.196}, "sites": [["Zn", "8a", 0.125, 0.125, 0.125], ["Al", "16d", 0.5, 0.5, 0.5], ["O", "32e", 0.2644, 0.2644, 0.2644]], "relaxed_in": "rVV10", "starting_structure": "a measured one from the Crystallography Open Database"}, "notes_on_the_results": {"notes": ["Optical vibrations at Γ in cm⁻¹, each with the element that has the largest share of its kinetic energy: 186 (×3, 94% Zn), 211 (×3, 56% Zn), 241 (×3, 81% Al), 339 (×3, 100% O), 374 (×2, 100% Al), 400 (×2, 100% O), 440 (×3, 81% O), 455 (×3, 60% Al), 477 (×3, 95% O), 521 (×3, 50% O), 574 (×2, 100% O), 622 (×3, 56% O), 624 (×3, 99% O), 641 (100% Al), 732 (100% O), 740 (100% O). In a polar crystal these are the transverse frequencies.", "Each element's frequency in cm⁻¹, if one of its atoms moved in every primitive cell, all in step, with the other atoms held, as a root mean square over sites and directions: Zn 216, Al 430 and O 502. The root mean square of all the frequencies at Γ, with the three acoustic ones as zero, is 451 cm⁻¹."]}, "run_times": {"this_calculation": ["VASP, rVV10 forces in one displaced cell for Γ phonons, 4 runs (14 atoms, 4×4×4 k-mesh): 89 s to 1.9 min each on 16 vCPUs, summing to 6.7 min."]}}